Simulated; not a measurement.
{"material": "amorphous Sb₂₅Ga₆Si₆Se₆₃", "family": "chalcogenide glasses", "design": {"Ge": 0, "As": 0, "Sb": 25, "Si": 6, "Ga": 6, "chalcogens": {"Se": 100}}, "nominal_atomic_percent": {"Sb": 25, "Ga": 6, "Si": 6, "Se": 63.0}, "method": "One small cell of this glass, which a learned potential quenched from the melt. r²SCAN-D3 in the DFT code relaxed the atoms without spin, in a cell whose volume the potential had set, and HSE06 was run on the result. A gap lies between a cell's highest filled and lowest empty levels at Γ. The gap without tail states leaves about four orbitals per hundred atoms out of each band. The formation energy is from the elements' crystals, with no correction. The quench is many orders of magnitude faster than any real melt's, and the glass has no hydrogen or pores, so a deposited film may be denser or lighter. This composition may crystallise or unmix when it is really melted. In tests r²SCAN-D3 lowered the potential's resting cells by 20 to 75 meV/atom, so the potential's structures are approximate. No glass with Sb and without Ge was compared with measurements. In such selenides this potential has given Sb four Se at 2.72 Å, where measured Ge–Ga–Sb–Se glasses have three at 2.58 Å, so this network may be its artefact.", "check_against_measurements": "None of these values has been checked against measurements.", "atoms_in_the_cell": {"Ga": 5, "Sb": 21, "Se": 52, "Si": 5}, "shows_crystalline_order": false, "formation_energy_ev_per_atom": -0.285, "relaxation": {"converged": true, "steps": 27, "energy_change_ev": -1.904, "largest_force_left_ev_per_angstrom": 0.039}, "structure_from_the_learned_potential": {"cubic_cell_side_angstrom": 13.586, "positions_angstrom": {"Ga": [[1.727, 10.939, 10.43], [4.701, 10.39, 11.265], [4.769, 12.681, 8.985], [1.309, 4.02, 9.263], [3.068, 2.905, 6.956]], "Sb": [[10.303, 0.243, 12.596], [0.567, 0.452, 6.262], [6.932, 2.775, 10.883], [8.199, 8.05, 1.318], [9.883, 12.756, 4.618], [5.664, 0.11, 5.428], [12.596, 3.938, 11.911], [8.419, 4.692, 2.251], [1.852, 5.681, 2.136], [4.824, 4.013, 0.203], [1.974, 8.967, 13.431], [11.24, 10.051, 2.263], [4.039, 8.068, 4.348], [11.712, 3.085, 4.775], [10.106, 6.648, 5.374], [5.284, 11.83, 1.172], [2.842, 12.002, 3.801], [13.304, 2.258, 1.537], [9.254, 9.866, 7.614], [8.322, 12.586, 9.86], [7.207, 1.141, 0.993]], "Se": [[0.266, 12.835, 3.97], [1.444, 2.613, 5.152], [6.156, 10.683, 9.331], [5.508, 9.644, 13.393], [5.111, 1.497, 12.961], [5.498, 10.862, 3.573], [4.117, 0.7, 3.441], [10.976, 1.632, 2.689], [10.273, 0.816, 10.094], [0.321, 7.575, 8.609], [8.861, 10.885, 3.023], [3.609, 12.594, 6.906], [12.403, 4.596, 0.855], [10.631, 7.521, 2.176], [7.893, 12.657, 12.529], [11.593, 9.862, 6.406], [3.501, 12.583, 11.082], [5.344, 2.554, 6.266], [4.983, 4.238, 9.942], [6.155, 3.345, 2.424], [11.298, 9.926, 10.125], [4.04, 8.526, 6.91], [8.608, 12.331, 6.943], [6.788, 7.48, 9.367], [8.017, 5.834, 13.51], [3.228, 5.594, 4.342], [2.686, 11.934, 1.192], [0.314, 11.477, 12.329], [3.551, 6.911, 0.615], [1.613, 9.185, 4.448], [1.443, 4.701, 11.541], [0.811, 11.146, 8.237], [6.566, 0.804, 9.076], [2.685, 5.172, 7.716], [2.17, 1.755, 8.891], [8.501, 4.06, 9.211], [9.387, 4.106, 5.355], [2.899, 8.821, 10.726], [9.095, 2.51, 13.289], [13.225, 1.48, 12.614], [2.684, 3.261, 1.478], [7.486, 9.01, 5.848], [13.357, 7.772, 12.642], [10.216, 6.719, 8.003], [7.152, 6.753, 3.307], [12.712, 6.235, 5.382], [6.307, 5.559, 6.531], [0.604, 8.637, 2.412], [11.598, 1.148, 6.511], [8.062, 0.936, 4.118], [12.556, 4.048, 8.486], [10.591, 10.287, 13.323]], "Si": [[12.4, 6.152, 7.644], [6.146, 7.736, 7.186], [12.754, 9.569, 8.378], [12.448, 9.766, 12.129], [6.638, 5.279, 8.777]]}}, "structure_relaxed_by_dft": {"cubic_cell_side_angstrom": 13.586, "positions_angstrom": {"Ga": [[1.596, 10.772, 10.62], [4.501, 10.189, 11.513], [4.585, 12.277, 9.026], [1.834, 3.891, 9.655], [3.479, 2.61, 7.287]], "Sb": [[9.714, 0.366, 12.597], [0.339, 0.754, 6.708], [6.117, 2.479, 10.387], [8.184, 8.29, 1.1], [9.909, 13.073, 4.317], [5.917, 0.124, 5.548], [12.694, 4.627, 11.926], [8.361, 4.818, 1.558], [1.611, 5.689, 2.703], [4.005, 4.089, 0.022], [1.831, 9.014, 0.247], [11.131, 10.357, 1.978], [4.291, 8.111, 4.071], [11.801, 3.119, 4.111], [10.731, 6.66, 5.334], [4.963, 11.925, 1.401], [2.875, 12.125, 4.245], [13.007, 2.136, 1.035], [9.472, 9.931, 7.348], [8.226, 12.008, 10.034], [6.562, 1.317, 0.805]], "Se": [[0.362, 12.941, 4.514], [1.681, 2.74, 5.751], [5.72, 10.22, 9.464], [5.185, 9.62, 0.144], [4.423, 1.521, 12.921], [5.495, 10.998, 3.749], [4.211, 0.781, 3.707], [10.633, 1.622, 2.139], [10.171, 0.211, 10.116], [0.589, 7.333, 8.587], [8.814, 11.306, 2.662], [3.402, 12.877, 7.032], [12.434, 4.665, 0.984], [10.581, 7.858, 2.199], [7.55, 12.408, 12.518], [11.886, 9.571, 6.392], [3.363, 12.376, 11.163], [5.736, 2.491, 6.66], [4.915, 5.287, 9.785], [6.025, 3.602, 2.006], [11.274, 9.233, 10.075], [4.745, 8.793, 6.611], [8.994, 12.346, 6.739], [7.573, 7.538, 8.921], [8.143, 6.335, 12.984], [3.325, 5.746, 4.636], [2.379, 11.95, 1.673], [0.041, 11.449, 12.324], [3.234, 6.919, 1.083], [1.975, 9.351, 4.71], [1.741, 4.908, 11.812], [0.781, 10.946, 8.413], [6.591, 0.183, 8.981], [3.294, 5.13, 8.063], [2.983, 1.807, 9.496], [8.228, 3.781, 9.335], [9.603, 4.369, 4.534], [2.649, 8.645, 11.167], [8.106, 2.546, 12.555], [12.565, 2.003, 12.043], [2.439, 3.284, 1.844], [8.269, 8.727, 5.366], [13.143, 7.824, 13.064], [10.575, 6.168, 7.944], [7.086, 6.712, 2.857], [13.174, 5.605, 5.523], [6.546, 5.511, 6.279], [0.542, 8.801, 2.988], [11.468, 1.639, 6.184], [7.947, 1.139, 4.077], [13.14, 3.734, 8.867], [10.32, 10.401, 13.075]], "Si": [[12.767, 5.71, 7.769], [6.75, 7.74, 6.776], [12.909, 9.23, 8.442], [12.252, 9.68, 12.109], [6.909, 5.393, 8.522]]}}, "run_times": ["a learned potential's quench at 0.5 K/ps in LAMMPS, 4 melts to a run, 4 runs (400 atoms): 5,442 to 7,999 s each on 4 vCPUs (AMD EPYC).", "a learned potential's quench of 6 small cells in LAMMPS (83 atoms): 351 s on 4 vCPUs (AMD EPYC).", "r²SCAN-D3 relaxation, 6 runs (77 to 83 atoms): 302 to 879 s each on 16 vCPUs (AMD EPYC, Intel Xeon).", "r²SCAN-D3 single point, 6 runs (77 to 83 atoms): 10 to 15 s each on 16 vCPUs (AMD EPYC).", "HSE06 single point, 6 runs (77 to 83 atoms): 29 to 66 s each on 16 vCPUs (AMD EPYC, Intel Xeon)."]}